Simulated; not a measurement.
{"formula": "Ag6CuS4", "space_group": "C2", "property": "relaxed structure and formation energy", "method": {"name": "r²SCAN", "program": "dft", "known_error": "On compounds other than oxides and halides in our tests, it missed measured formation enthalpies by 0.06 eV per atom and volumes by 1.6% on average. Its competing phases and elements may have used any of our builds. Put on one zero, their energies agreed within 0.13 meV per atom in nine of ten, but about one magnetic run in fifty ended in another state."}, "notes": ["The hull is built from a list of measured and predicted phases of these elements, in the same method. Most of those were relaxed by a learned potential and then loosely by DFT, which in a few left the potential's cell as it was.", "In our tests the cohesive energies of 22 transition metals missed by 0.4 eV per atom on average, and a compound carries its elements' errors in proportion.", "The states at the Fermi level are averaged over about 0.1 eV.", "A label such as Ag1 counts that element's sites, in the structure's order.", "The formation energy is relative to fcc Ag, fcc Cu and orthorhombic S₈.", "Our list of phases has no other structure of this formula, so none was compared."], "structure": {"cell": {"a": 13.014, "b": 6.499, "c": 5.228, "beta": 111.23}, "sites": [["Ag", "2a", 0, 0, 0], ["Ag", "2b", 0, 0.5659, 0.5], ["Ag", "4c", 0.1625, 0.9016, 0.5571], ["Ag", "4c", 0.1637, 0.2668, 0.8817], ["Cu", "2a", 0, 0.4569, 0], ["S", "4c", 0.1268, 0.7091, 0.9483], ["S", "4c", 0.1335, 0.2639, 0.3584]], "relaxed_in": "r²SCAN", "before_relaxation": {"source": "a calculated one from the Alexandria database", "space_group": "C2", "cell": {"a": 13.131, "b": 6.52, "c": 5.331, "beta": 111.15}, "sites": [["Ag", "2a", 0, 0, 0], ["Ag", "2b", 0, 0.5465, 0.5], ["Ag", "4c", 0.1597, 0.901, 0.5625], ["Ag", "4c", 0.1695, 0.2699, 0.8862], ["Cu", "2a", 0, 0.4419, 0], ["S", "4c", 0.1229, 0.7039, 0.9397], ["S", "4c", 0.1364, 0.2589, 0.3601]]}}, "values": {"formation_energy_eV_per_atom": -0.074, "energy_above_hull_meV_per_atom": 81, "cohesive_energy_eV_per_atom": 3.07, "band_gap_eV": 0.0, "states_at_fermi_level_per_eV_per_atom": 0.39, "unenhanced_sommerfeld_coefficient_mJ_per_K2_per_mol_of_atoms": 0.91, "density_g_per_cm3": 6.76, "volume_Å3_per_atom": 18.74, "magnetic_order": "none", "dimensions_of_bonding": 3, "is_polar": true, "nearest_neighbours_Å": {"Cu–S": 2.4, "Ag–S": 2.51}, "neighbours": {"Ag1": "4 S (2 at 2.59 and 2 at 2.67 Å), 1 Cu at 2.97 Å and 4 Ag at 2.98 Å", "Ag2": "4 S (2 at 2.51 and 2 at 2.89 Å), 2 Cu at 2.71 Å and 4 Ag (2 at 2.98 and 2 at 3.04 Å) [AgS₄ tetrahedron, uneven bonds, angles 94 to 136°]", "Ag3": "4 S (3 at 2.55 to 2.68 and 1 at 3.29 Å) and 4 Ag (1 at 2.91, 2 at 2.98 and 1 at 3.11 Å) [1 more S at 3.61 Å]", "Ag4": "4 S at 2.57 to 2.96 Å, 1 Cu at 2.72 Å and 4 Ag at 2.91 to 3.11 Å", "Cu": "4 S (2 at 2.40 and 2 at 2.41 Å) and 5 Ag (2 at 2.71, 2 at 2.72 and 1 at 2.97 Å)", "S1": "1 Cu at 2.41 Å and 6 Ag (4 at 2.51 to 2.59 and 2 at 2.96 to 3.29 Å)", "S2": "1 Cu at 2.40 Å and 6 Ag at 2.55 to 2.89 Å"}, "lowest_mixture_of_other_formulas": [{"formula": "Ag2S", "space_group": "Cmcm", "share_of_atoms": 0.818, "formation_energy_eV_per_atom": -0.125, "structure_is_from": "the Materials Project"}, {"formula": "CuS", "space_group": "R-3m", "share_of_atoms": 0.182, "formation_energy_eV_per_atom": -0.293, "structure_is_from": "our own calculations"}], "energy_above_that_mixture_meV_per_atom": 81}, "notes_on_the_results": {"notes": ["DFT reaches this structure both by itself and after a learned potential has taken the relaxation's first steps. No distortion of lower symmetry was looked for, except any that an order of spins or orbitals brings, so the crystal may be unstable against one.", "Through their 4 S, Ag1 and Ag2 each share edges with 2 Ag and 2 Cu, and corners with 16 Ag (Ag–S–Ag 68 to 149°). Through its 4 S, Ag3 shares edges with 3 Ag, and corners with 14 Ag (Ag–S–Ag 69 to 149°) and 4 Cu. Through its 4 S, Ag4 shares edges with 3 Ag and 1 Cu, and corners with 14 Ag (Ag–S–Ag 68 to 164°) and 2 Cu. Through its 4 S, Cu shares edges with 6 Ag, and corners with 12 Ag.", "The CuS in the mixture lies 8 meV per atom below a measured form, which is in space group P6_3/mmc (COD 9009723).", "No lower state came from starting with parallel or opposed spins."]}, "run_times": {"relaxation_and_ground_state": ["The learned potential PET-MAD, first guess at the structure, which DFT may not use (11 atoms): 14 s on 4 vCPUs (AMD EPYC).", "r²SCAN single point, 6 runs (11 atoms): from 18 s (180 k-points, light settings) to 26 s (240 k-points, light settings) on 4 vCPUs, summing to 2.3 min.", "r²SCAN single point, 8 runs: from 11 s (11 atoms, 160 k-points, spin-polarised, light settings) to 68 s (22 atoms, 120 k-points, spin-polarised, light settings) on 16 vCPUs, summing to 3.5 min.", "r²SCAN relaxation, 2 runs (11 atoms): 14 s (75 k-points, 5 steps) and 30 s (192 k-points, 8 steps) on 16 vCPUs (AMD EPYC).", "r²SCAN single point with band energies (11 atoms, 216 k-points, bands at 326 k-points): 24 s on 16 vCPUs (AMD EPYC).", "Together these used 83 vCPU-minutes."]}}